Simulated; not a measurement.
{"formula": "Na2Eu(CO3)F3", "space_group": "Pbca", "property": "orbital make-up of the electronic states", "method": {"name": "r²SCAN, with Löwdin's projections of the states", "program": "our DFT code", "known_error": "In our tests on 61 crystals, our DFT code and VASP agreed within 0.05 eV on a centre and 1 point on a share nine times in ten, but another choice of orbitals often changes a share by 10 to 60% of itself, and typically moves a centre by 0.1 eV, or by 0.3 for an early metal's d and 0.7 for a metal's p."}, "notes": ["Our DFT code projects the states on free atoms' orbitals, made orthogonal by Löwdin's method, and our own script averages over energy, so counts and shares are approximate.", "A shell's centre is the mean energy of the middle 80% of its filled states, over all its element's atoms, and its marks are the means around their 10% and 90% points. Its count includes its share of the bonds, so a formally empty shell has one too.", "What a shell has below the lowest energy that is counted, as in the 2s bands of N, O and F, is left out, so its count can be short.", "Energies are from the valence-band top, and states are counted down to −12 eV. A shell may have gaps between its marks, so its centre is a mean and needn't be a level. Weight in a distant band can pull a mark far out, and the centre too.", "The shares of the highest filled and the lowest empty state are means over any states that are degenerate with them. Those within 0.3 eV can differ, since a flatter band nearby can outweigh that state.", "The rest of the states lies in shells that aren't named, such as most elements' outer s, or in no orbital, as between the atoms. Most metals' empty p shells aren't projected on, so their neighbours' counts and shares take in part of that weight.", "The d shell of Eu is wide enough to take in part of the neighbours' states, so its weight in the filled states can be too high.", "These states are calculated without spin–orbit coupling, which would split Eu 4f.", "The remaining notes are on the crystal's structure and ground state.", "r²SCAN puts Eu's filled 4f levels too high, which narrows the gap of a compound of divalent Eu or closes it, and its volume can be 5% too small. It also binds trivalent Eu too weakly, by about 0.6 eV for each Eu atom beyond its usual error, in our test against measurement.", "Beside the open 4f shell of trivalent Ce, Eu or Yb, the gap in r²SCAN usually opens at the 4f levels, and was 4 to 8 times too narrow in our tests on five oxides.", "r²SCAN can choose the wrong magnetic order, or give one to a crystal that really has none."], "caution": "The crystal's structure or ground state is in some doubt; see the notes after the results.", "values": {"filled_shells": {"Eu 5d": {"electrons_per_atom": 1.0, "centre_eV": -3.73, "lower_mark_eV": -6.2, "upper_mark_eV": -1.5}, "Eu 4f": {"electrons_per_atom": 6.2, "centre_eV": -0.78, "lower_mark_eV": -1.8, "upper_mark_eV": -0.2}, "C 2p": {"electrons_per_atom": 1.4, "centre_eV": -5.71, "lower_mark_eV": -6.1, "upper_mark_eV": -5.0}, "O 2p": {"electrons_per_atom": 4.8, "centre_eV": -2.84, "lower_mark_eV": -6.6, "upper_mark_eV": -0.5}, "F 2p": {"electrons_per_atom": 5.6, "centre_eV": -3.01, "lower_mark_eV": -3.9, "upper_mark_eV": -2.1}}, "shares_within_0.3_eV_of_the_valence_band_top_percent": {"Eu 4f": 49, "O 2p": 45, "F 2p": 3, "Eu 5d": 1, "the rest": 1}, "shares_within_0.3_eV_of_the_conduction_band_bottom_percent": {"Eu 4f": 86, "O 2p": 9, "F 2p": 3, "Eu 5d": 1, "the rest": 1}, "shares_of_the_highest_filled_state_percent": {"O 2p": 56, "Eu 4f": 38, "F 2p": 3, "Eu 5d": 1, "the rest": 1}, "shares_of_the_lowest_empty_state_percent": {"Eu 4f": 88, "O 2p": 8, "F 2p": 3, "Eu 5d": 1, "the rest": 1}, "other_spins_edge_below_the_valence_band_top_eV": 0.19, "other_spins_edge_above_the_conduction_band_bottom_eV": 3.87, "top_and_bottom_have_opposite_spins": false}, "structure": {"cell": {"a": 6.59, "b": 10.745, "c": 14.116}, "sites": [["Na", "8c", 0.0562, 0.0091, 0.1047], ["Na", "8c", 0.2475, 0.7187, 0.7556], ["Eu", "8c", -0.0036, 0.1851, 0.4837], ["C", "8c", -0.0013, 0.0175, 0.3218], ["O", "8c", 0.0104, 0.5612, 0.7557], ["O", "8c", 0.0431, 0.1332, 0.3115], ["O", "8c", 0.0646, 0.0145, 0.5939], ["F", "8c", 0.1553, 0.6214, 0.4812], ["F", "8c", 0.1891, 0.2164, 0.1036], ["F", "8c", 0.2028, 0.1609, 0.9172]], "relaxed_in": "r²SCAN", "starting_structure": "a measured one from the Crystallography Open Database"}, "ground_state": {"method": "r²SCAN", "program": "our DFT code", "energy_above_hull_meV_per_atom": 0, "magnetic_order": "ferromagnetic", "kind_of_order_is_decided_in_this_method": false}, "notes_on_the_results": {"notes": ["The remaining notes are on the crystal's structure and ground state.", "Its Eu has a moment of about 6 μB, which marks it as trivalent, or nearly so. The real trivalent ion has no moment in its ground state, since its orbital moment, which is left out here, cancels its spin. r²SCAN also puts its one empty majority-spin 4f level at or just above the Fermi level, which closes any real gap or makes it far too narrow.", "The magnetic order is undecided, since the lowest states are too close to rank with confidence."]}, "run_times": {"this_property": ["Our DFT code, r²SCAN single point with density of states (80 atoms, 45 k-points, 216-point k-mesh for the density of states, spin-polarised): 27 min on 16 vCPUs (Intel Xeon)."]}}